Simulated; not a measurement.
{"formula": "Cs3SrHg2F9", "space_group": "P-3m1", "property": "effective masses", "method": {"name": "r²SCAN without spin–orbit coupling or phonons, as the bare bands' conductivity masses, averaged over each edge's carriers at 300 K", "program": "The DFT code and BoltzTraP2 26.3.1", "known_error": "In our tests against HSE06 with spin–orbit coupling, r²SCAN's mean masses were 8% off for the electrons of 12 semiconductors and 13% off for the holes of nine, which were mostly too light."}, "notes": ["A carrier's mass is the harmonic mean over directions.", "The distance to the next band is the least at one k-point, among the states within 0.1 eV of the edge.", "Spin–orbit coupling on its heavy atoms can change the masses markedly.", "The remaining notes are on the crystal's structure and ground state.", "The gap of a halide in r²SCAN is typically 25 to 35% too narrow, by our tests.", "With spin–orbit coupling a gap in r²SCAN is usually too narrow, so it needn't be nearer the real one than the gap without."], "structure": {"cell": {"a": 6.561, "c": 8.061}, "sites": [["Cs", "1a", 0, 0, 0], ["Cs", "2d", "1/3", "2/3", 0.3225], ["Sr", "1b", 0, 0, 0.5], ["Hg", "2d", "1/3", "2/3", 0.836], ["F", "3e", 0.5, 0, 0], ["F", "6i", 0.1691, 0.8309, 0.6722]], "relaxed_in": "r²SCAN", "starting_structure": "a calculated one from the Alexandria database"}, "values": {"electron_mass_mₑ": 0.55, "electron_masses_by_direction_mₑ": {"in the ab plane": 0.49, "along c": 0.76}, "electron_density_of_states_mass_mₑ": 0.55, "effective_density_of_conduction_states_at_300_K_per_cm3": 1e+19, "conduction_bottom_at": "Γ", "distance_to_the_next_conduction_band_eV": 2.34, "hole_mass_mₑ": 2.1, "hole_masses_by_direction_mₑ": {"in the ab plane": 2.1, "along c": 2.3}, "hole_density_of_states_mass_mₑ": 10, "effective_density_of_valence_states_at_300_K_per_cm3": 8.4e+20, "valence_top_at": "K", "distance_to_the_next_valence_band_eV": 0.0}, "ground_state": {"method": "r²SCAN", "program": "dft", "energy_above_hull_meV_per_atom": 16, "magnetic_order": "none"}, "notes_on_the_results": {"notes": ["The valence band comes within 0.02 eV of its top at Γ too."]}, "run_times": {"this_property": ["r²SCAN single point with band energies, 2 runs (15 atoms, 36 k-points): 16 s (bands at 31 k-points) and 33 s (bands at 44 k-points) on 4 vCPUs (Intel Xeon).", "r²SCAN single point with band energies, 4 runs (15 atoms, 36 k-points): from 18 s (bands at 203 k-points) to 68 s (bands at 320 k-points) on 16 vCPUs (Intel Xeon), summing to 2.2 min.", "BoltzTraP2, band interpolation and Boltzmann transport (15 atoms, 3 bands, 500 irreducible k-points): 14 s on 4 vCPUs (AMD EPYC).", "Together these used 40 vCPU-minutes."]}}